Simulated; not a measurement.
{"material": "amorphous SiO₂/largely crystalline HfO₂ with an oxide layer of 75% Mo and 25% Ta", "family": "dipole layers between amorphous silica and largely crystalline hafnia", "design": {"dopant": "Ta", "codopant": "Mo", "share": 75}, "added_cations_1e14_per_cm2": {"Mo": 5.44, "Ta": 1.81}, "method": "Learned potentials made this structure. NEP89 quenched the two films, and PET-MAD relaxed them, and then, with every mass set to 25 u, melted the middle of the stack at 5000 K, held it at 3200 K for 4.5 ps, cooled it to 1400 K in 9 ps and then to 100 K, and relaxed it. r²SCAN at 500 eV (PAW, Γ point, dipole correction) then relaxed it for up to 12 steps, towards 0.12 eV/Å. Atoms tagged 0 stayed where the potentials put them, and those tagged 2 moved as one body. The undoped stacks' and crystalline oxides' values were calculated beforehand in the DFT code, with the same PAW files. A threshold shift is the vacuum step of a blank, which is the same stack with a layer of HfO₂, less this stack's.", "check_against_measurements": "This method missed its check: for six elements, differences between mean shifts were 0.32 V off, where 0.25 was allowed and predicting no change gives 0.44. That supports a large change's direction, and not its size. The other quantities are unchecked. No measured shift was compared for Mo.", "limits": "There is no silicon channel, gate metal or fixed charge, and the layer was put at the interface by hand. The potentials have no explicit long-range electrostatics. PET-MAD's energies favour large dipoles more than r²SCAN's do, so it probably exaggerates differences between layers. The slab's free faces can set its gap. The melt's height is fixed by an assumed volume for each oxide, which the added thickness mostly repeats.", "note": "This is one small glass. Its step scatters from glass to glass by 0.6 to 1.2 V, depending on the layer, so only the mean of many is a prediction. A state's shares are as the DFT code divides it among the atoms, and another division would give other shares.", "zero_of_the_shifts": "The blank only adds HfO₂ to HfO₂, which should shift nothing, yet its vacuum step lies 0.26 ± 0.05 V from that of the stack with no layer, for an unknown cause. So the zero of these shifts is unsure by about that much, and those from the blank were mostly more negative than the measured ones.", "threshold_shift_of_all_cells_V": {"mean": -0.42, "standard_error": 0.08, "cells": 127, "mean_from_the_stack_with_no_layer": -0.156}, "r2SCAN": {"vacuum_step_hafnia_less_silica_eV": -0.875, "slab_gap_eV": 2.084, "highest_filled_state_shares": {"O": 0.94, "Si": 0.0, "Hf": 0.05, "Mo": 0.0, "Ta": 0.0}, "lowest_empty_state_shares": {"O": 0.39, "Si": 0.0, "Hf": 0.03, "Mo": 0.57, "Ta": 0.01}, "threshold_shift_V": -0.742, "largest_force_left_eV_per_angstrom": 0.079, "dopants": {"Mo": {"effective_coordination_number": 4.16, "oxygen_bond_angstrom": 1.8, "share_of_its_oxygens_on_Si": 0.08, "share_of_its_oxygens_on_Hf": 0.46}, "Ta": {"effective_coordination_number": 5.75, "oxygen_bond_angstrom": 1.974, "share_of_its_oxygens_on_Si": 0.0, "share_of_its_oxygens_on_Hf": 0.8}}, "Si_O_Si_bridges": 47, "oxygens_on_one_Si": 2, "O_O_bonds": 0}, "structure_from_the_learned_potentials": {"cell_angstrom": [10.5, 10.5, 30.0], "elements": "O O O O Si O Si O O O O O Si O O Si Si Si O Si Si O O O Si O Si O O Si O O O Si O O O O O Si Si O O Si O O O O O Si Si O O O O O O Si Si O Si O O O Si Si O O Si O O Si O O Hf Hf O O O O O O O O O Hf Hf O Hf O Hf Hf Hf Hf O O Hf O Hf O O O O O O O O Hf Hf O Hf Hf Hf O O O Hf O O O O O O Hf O Hf O O O O O O Hf Hf O O O Hf O O O O Hf Hf O Mo O Ta O Mo O O Mo O O Ta Mo O O O O O O O O Mo O O O O O O O O Mo", "tags": "1011000011011110101110010000111011011111000100010111010000001110010100101121121211222112121112222122121112122222112222212112111112122121111222121111111111111111111111111111111", "positions_angstrom": [[5.401, 7.496, 9.769], [8.443, 6.073, 7.571], [6.535, 5.118, 12.124], [4.553, 0.762, 12.047], [9.724, 2.888, 8.052], [2.887, 0.908, 7.757], [4.263, 3.494, 6.724], [10.034, 6.24, 5.561], [0.766, 9.447, 9.81], [1.82, 10.262, 11.974], [4.219, 4.968, 6.058], [9.999, 6.668, 9.904], [3.666, 1.749, 8.939], [4.79, 5.11, 9.971], [1.093, 6.186, 12.064], [7.697, 0.242, 5.582], [3.224, 0.21, 11.236], [8.454, 5.959, 5.938], [7.166, 1.387, 11.213], [2.678, 6.514, 11.942], [5.06, 4.718, 11.524], [3.634, 6.554, 7.919], [2.22, 6.694, 5.755], [9.767, 0.649, 11.418], [1.938, 1.7, 6.67], [7.77, 4.581, 5.347], [6.352, 8.117, 5.842], [4.83, 7.526, 5.697], [7.88, 5.175, 9.947], [5.57, 1.672, 11.106], [8.723, 3.343, 11.639], [3.028, 2.708, 5.968], [8.908, 8.829, 8.742], [9.096, 5.639, 8.987], [8.655, 2.882, 6.865], [9.111, 2.023, 9.324], [7.37, 5.913, 16.982], [2.913, 7.804, 12.936], [2.735, 1.429, 10.246], [8.719, 1.848, 10.907], [7.491, 9.409, 8.225], [9.236, 10.458, 5.138], [0.541, 7.594, 7.656], [0.326, 9.887, 11.323], [6.641, 9.567, 5.11], [3.904, 3.24, 8.317], [10.012, 4.357, 8.687], [6.634, 9.708, 9.584], [6.643, 8.289, 7.424], [4.171, 6.51, 9.439], [8.035, 4.845, 11.534], [4.001, 9.48, 10.473], [7.672, 0.173, 7.216], [10.184, 8.467, 11.87], [0.144, 10.117, 7.423], [0.609, 8.67, 5.255], [5.844, 3.1, 6.554], [0.024, 8.908, 8.504], [0.727, 7.261, 6.055], [7.322, 1.73, 5.03], [10.201, 6.86, 11.528], [3.792, 5.38, 12.342], [2.902, 6.879, 10.384], [1.306, 0.767, 5.498], [0.179, 10.134, 5.793], [5.55, 8.915, 10.5], [0.671, 2.4, 7.471], [9.004, 5.982, 12.203], [3.73, 6.478, 6.322], [7.495, 7.1, 5.296], [5.158, 1.427, 9.533], [7.357, 3.101, 5.936], [7.538, 5.438, 20.898], [10.25, 2.03, 21.254], [7.418, 7.177, 24.542], [1.138, 3.739, 20.838], [0.139, 7.856, 19.13], [8.566, 1.927, 24.97], [5.318, 4.032, 19.152], [8.892, 3.678, 23.157], [5.05, 10.457, 19.139], [2.255, 8.826, 21.134], [3.315, 5.424, 24.968], [0.918, 3.674, 22.964], [0.879, 8.926, 24.923], [1.175, 0.148, 20.888], [9.036, 1.878, 19.557], [8.567, 8.925, 24.97], [6.576, 3.746, 20.807], [6.166, 3.679, 22.958], [3.737, 8.842, 19.751], [3.658, 1.83, 19.554], [1.019, 7.094, 20.883], [7.418, 3.677, 24.544], [3.321, 8.931, 24.966], [6.125, 8.928, 24.911], [4.757, 8.929, 23.437], [3.934, 1.589, 17.383], [10.009, 8.928, 23.448], [3.32, 1.928, 24.966], [3.229, 8.771, 17.694], [3.637, 3.677, 23.149], [0.05, 3.509, 19.032], [2.485, 7.031, 19.284], [5.064, 9.005, 21.32], [3.642, 7.178, 23.157], [2.724, 3.715, 19.241], [4.757, 1.929, 23.437], [7.421, 0.176, 24.543], [0.876, 1.929, 24.925], [10.009, 1.928, 23.449], [2.171, 3.676, 24.547], [6.389, 0.176, 20.795], [8.801, 9.054, 17.52], [8.89, 7.18, 23.152], [6.121, 5.428, 24.914], [2.171, 7.177, 24.548], [6.168, 7.176, 22.956], [0.92, 7.18, 22.963], [5.034, 5.326, 21.366], [3.641, 0.18, 23.15], [2.353, 5.411, 21.16], [9.213, 1.525, 17.433], [2.176, 0.177, 24.549], [10.283, 0.128, 19.453], [6.551, 7.134, 20.833], [6.477, 0.591, 16.826], [10.369, 5.427, 21.288], [5.002, 1.89, 21.097], [0.873, 5.432, 24.915], [0.698, 8.996, 16.972], [8.563, 5.43, 24.967], [4.754, 5.427, 23.439], [3.824, 5.409, 19.789], [6.125, 1.93, 24.91], [7.622, 8.933, 21.059], [2.225, 7.242, 15.763], [6.641, 4.183, 17.467], [10.185, 8.862, 21.303], [8.894, 0.177, 23.157], [0.919, 0.176, 22.968], [6.168, 0.176, 22.957], [4.631, 10.152, 16.832], [10.005, 5.43, 23.443], [5.114, 3.128, 11.592], [0.68, 4.033, 17.292], [4.834, 4.044, 16.538], [8.999, 9.058, 19.568], [9.876, 3.983, 16.252], [6.233, 8.519, 13.937], [8.498, 0.688, 14.746], [2.245, 1.97, 21.043], [3.343, 3.055, 16.227], [7.328, 3.065, 15.95], [3.149, 9.873, 15.286], [7.489, 7.808, 17.075], [2.25, 8.541, 14.526], [7.734, 3.366, 18.947], [0.735, 5.974, 17.513], [5.812, 8.516, 17.096], [5.004, 7.114, 19.501], [6.166, 8.752, 12.034], [3.462, 2.443, 14.669], [7.564, 1.941, 21.055], [5.148, 7.286, 14.288], [1.532, 7.693, 17.607], [7.716, 7.546, 19.068], [0.667, 9.026, 14.286], [1.56, 2.445, 16.973], [2.596, 0.133, 19.447], [5.559, 9.915, 14.725], [2.275, 4.567, 16.222], [7.841, 0.159, 19.344], [7.644, 8.092, 15.01], [7.955, 1.378, 16.198]]}, "structure_after_r2SCAN": {"cell_angstrom": [10.5, 10.5, 30.0], "elements": "O O O O Si O Si O O O O O Si O O Si Si Si O Si Si O O O Si O Si O O Si O O O Si O O O O O Si Si O O Si O O O O O Si Si O O O O O O Si Si O Si O O O Si Si O O Si O O Si O O Hf Hf O O O O O O O O O Hf Hf O Hf O Hf Hf Hf Hf O O Hf O Hf O O O O O O O O Hf Hf O Hf Hf Hf O O O Hf O O O O O O Hf O Hf O O O O O O Hf Hf O O O Hf O O O O Hf Hf O Mo O Ta O Mo O O Mo O O Ta Mo O O O O O O O O Mo O O O O O O O O Mo", "tags": "1011000011011110101110010000111011011111000100010111010000001110010100101121121211222112121112222122121112122222112222212112111112122121111222121111111111111111111111111111111", "positions_angstrom": [[5.381, 7.482, 9.735], [8.443, 6.073, 7.571], [6.516, 5.098, 12.117], [4.561, 0.726, 12.01], [9.724, 2.888, 8.052], [2.887, 0.908, 7.757], [4.263, 3.494, 6.724], [10.034, 6.24, 5.561], [0.773, 9.439, 9.806], [1.819, 10.265, 11.949], [4.219, 4.968, 6.058], [9.976, 6.66, 9.892], [3.666, 1.751, 8.934], [4.796, 5.089, 9.96], [1.061, 6.129, 12.033], [7.697, 0.242, 5.582], [3.217, 0.208, 11.207], [8.454, 5.959, 5.938], [7.168, 1.376, 11.182], [2.643, 6.469, 11.9], [5.045, 4.692, 11.515], [3.634, 6.554, 7.919], [2.22, 6.694, 5.755], [9.765, 0.636, 11.406], [1.938, 1.7, 6.67], [7.77, 4.581, 5.347], [6.352, 8.117, 5.842], [4.83, 7.526, 5.697], [7.865, 5.148, 9.941], [5.572, 1.652, 11.086], [8.712, 3.329, 11.636], [3.028, 2.708, 5.968], [8.907, 8.836, 8.748], [9.079, 5.625, 8.987], [8.655, 2.882, 6.865], [9.12, 2.021, 9.32], [7.197, 5.873, 16.772], [2.85, 7.807, 12.812], [2.739, 1.449, 10.242], [8.721, 1.837, 10.899], [7.491, 9.409, 8.225], [9.236, 10.458, 5.138], [0.541, 7.594, 7.656], [0.322, 9.873, 11.319], [6.641, 9.567, 5.11], [3.904, 3.24, 8.317], [10.012, 4.357, 8.687], [6.611, 9.713, 9.559], [6.643, 8.289, 7.424], [4.163, 6.482, 9.43], [8.018, 4.827, 11.532], [3.968, 9.481, 10.41], [7.672, 0.173, 7.216], [10.182, 8.442, 11.84], [0.144, 10.117, 7.423], [0.609, 8.67, 5.255], [5.844, 3.1, 6.554], [0.024, 8.908, 8.504], [0.727, 7.261, 6.055], [7.322, 1.73, 5.03], [10.182, 6.836, 11.512], [3.765, 5.348, 12.318], [2.873, 6.826, 10.345], [1.306, 0.767, 5.498], [0.179, 10.134, 5.793], [5.512, 8.91, 10.44], [0.671, 2.4, 7.471], [8.978, 5.975, 12.191], [3.73, 6.478, 6.322], [7.495, 7.1, 5.296], [5.157, 1.417, 9.51], [7.357, 3.101, 5.936], [7.441, 5.401, 20.645], [10.164, 2.027, 20.997], [7.32, 7.179, 24.285], [1.034, 3.753, 20.585], [0.1, 7.868, 18.859], [8.468, 1.93, 24.712], [5.193, 4.041, 18.848], [8.794, 3.681, 22.9], [4.966, 10.466, 18.876], [2.154, 8.847, 20.91], [3.217, 5.426, 24.71], [0.82, 3.677, 22.707], [0.781, 8.929, 24.665], [1.089, 0.178, 20.639], [8.949, 1.884, 19.297], [8.469, 8.928, 24.713], [6.457, 3.727, 20.53], [6.068, 3.682, 22.7], [3.646, 8.854, 19.547], [3.55, 1.862, 19.29], [0.94, 7.086, 20.643], [7.32, 3.68, 24.286], [3.223, 8.933, 24.709], [6.027, 8.931, 24.654], [4.659, 8.932, 23.179], [3.804, 1.584, 17.132], [9.911, 8.93, 23.19], [3.222, 1.93, 24.708], [3.142, 8.773, 17.484], [3.539, 3.68, 22.892], [-0.076, 3.513, 18.796], [2.434, 7.068, 19.082], [4.975, 9.03, 21.073], [3.544, 7.18, 22.9], [2.596, 3.74, 18.968], [4.659, 1.932, 23.179], [7.323, 0.178, 24.286], [0.778, 1.931, 24.667], [9.911, 1.931, 23.192], [2.073, 3.678, 24.289], [6.304, 0.19, 20.546], [8.729, 9.025, 17.296], [8.792, 7.183, 22.894], [6.022, 5.43, 24.657], [2.073, 7.18, 24.29], [6.07, 7.178, 22.698], [0.822, 7.182, 22.706], [4.938, 5.304, 21.098], [3.542, 0.182, 22.892], [2.266, 5.411, 20.909], [9.177, 1.517, 17.175], [2.077, 0.179, 24.291], [10.197, 0.137, 19.209], [6.476, 7.108, 20.59], [6.413, 0.708, 16.65], [10.277, 5.441, 21.025], [4.914, 1.909, 20.816], [0.775, 5.434, 24.658], [0.665, 9.057, 16.736], [8.465, 5.432, 24.709], [4.656, 5.429, 23.181], [3.731, 5.424, 19.532], [6.027, 1.932, 24.653], [7.518, 8.939, 20.805], [2.091, 7.224, 15.578], [6.515, 4.118, 17.162], [10.08, 8.842, 21.029], [8.795, 0.18, 22.9], [0.821, 0.179, 22.71], [6.07, 0.179, 22.7], [4.613, 10.209, 16.662], [9.907, 5.433, 23.185], [5.103, 3.102, 11.572], [0.615, 4.064, 17.078], [4.778, 3.876, 16.134], [8.905, 9.074, 19.332], [9.827, 4.059, 16.018], [6.165, 8.523, 13.844], [8.431, 0.635, 14.508], [2.161, 1.997, 20.787], [3.2, 3.009, 15.902], [7.366, 3.085, 15.637], [3.17, 9.863, 15.099], [7.412, 7.764, 16.888], [2.192, 8.568, 14.39], [7.588, 3.303, 18.656], [0.764, 5.935, 17.375], [5.783, 8.556, 16.942], [4.938, 7.124, 19.267], [6.128, 8.729, 11.96], [3.214, 2.35, 14.357], [7.481, 1.945, 20.809], [4.999, 7.372, 14.238], [1.462, 7.755, 17.417], [7.696, 7.488, 18.864], [0.644, 9.16, 14.153], [1.457, 2.451, 16.754], [2.518, 0.146, 19.22], [5.582, 9.98, 14.582], [2.187, 4.53, 15.893], [7.752, 0.159, 19.095], [7.601, 8.011, 14.844], [7.918, 1.39, 15.941]]}, "run_times": ["melt and quench of 2 cells with the learned potential PET-MAD, 64 runs (175 atoms): 2,414 to 6,155 s each on 4 vCPUs (AMD EPYC, Intel Xeon).", "r²SCAN relaxation, 128 runs (175 atoms): 132 to 1,248 s each on 16 vCPUs (AMD EPYC, Intel Xeon).", "HSE06 single point, 4 runs (175 atoms): 655 to 1,782 s each on 16 vCPUs (AMD EPYC, Intel Xeon)."]}